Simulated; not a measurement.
{"formula": "Sr4YSe5", "space_group": "I4/m", "property": "orbital make-up of the electronic states", "method": {"name": "r²SCAN+rVV10, with Löwdin's projections of the states", "program": "our DFT code", "known_error": "In our tests on 61 crystals, our DFT code and VASP agreed within 0.05 eV on a centre and 1 point on a share nine times in ten, but another choice of orbitals often changes a share by 10 to 60% of itself, and typically moves a centre by 0.1 eV, or by 0.3 for an early metal's d and 0.7 for a metal's p."}, "notes": ["Our DFT code projects the states on free atoms' orbitals, made orthogonal by Löwdin's method, and our own script averages over energy, so counts and shares are approximate.", "A shell's centre is the mean energy of the middle 80% of its filled states, over all its element's atoms, and its marks are the means around their 10% and 90% points. Its count includes its share of the bonds, so a formally empty shell has one too.", "Energies are from the Fermi level, and states are counted down to −17 eV. A shell may have gaps between its marks, so its centre is a mean and needn't be a level. Weight in a distant band can pull a mark far out, and the centre too.", "Densities of states are of both spins, and are converged to about 5%, except beside narrow peaks and in dips. Those at the Fermi level are averaged over about 0.1 eV, so beside a steep edge they take in its tail.", "The rest of the states lies in shells that aren't named, such as most elements' outer s, or in no orbital, as between the atoms. Most metals' empty p shells aren't projected on, so their neighbours' counts and shares take in part of that weight.", "The empty d shell of Sr is projected on for the shares, and not for the counts.", "The d shells of Sr and Y are wide enough to take in part of the neighbours' states, so their weight in the filled states and at the Fermi level can be too high.", "These states are calculated without spin–orbit coupling, which would split Se 4p."], "structure": {"cell": {"a": 9.666, "c": 6.117}, "sites": [["Sr", "8h", 0.1997, 0.4036, 0], ["Y", "2a", 0, 0, 0], ["Se", "2b", 0, 0, 0.5], ["Se", "8h", 0.0959, 0.7132, 0]], "relaxed_in": "r²SCAN+rVV10", "starting_structure": "a calculated one from the Alexandria database"}, "values": {"filled_shells": {"Y 4d": {"electrons_per_atom": 2.0, "centre_eV": null, "lower_mark_eV": null, "upper_mark_eV": -0.2}, "Se 4p": {"electrons_per_atom": 5.2, "centre_eV": -4.31, "lower_mark_eV": -5.3, "upper_mark_eV": -3.6}}, "states_at_the_fermi_level_per_eV_per_atom": 0.26, "mean_states_per_eV_per_atom_in_ranges_from_the_fermi_level": {"−1.5 to 0 eV": 0.067, "−0.3 to 0 eV": 0.2, "0 to 0.3 eV": 0.3, "0 to 1.5 eV": 0.49}, "shares_at_the_fermi_level_percent": {"Sr 4d": 50, "Y 4d": 39, "Se 4p": 7, "the rest": 4}, "states_at_the_fermi_level_per_eV_per_atom_of_its_element": {"Sr 4d": 0.32, "Y 4d": 1.01, "Se 4p": 0.037}}, "ground_state": {"method": "r²SCAN+rVV10", "program": "our DFT code", "energy_above_hull_meV_per_atom": 36, "magnetic_order": "none"}, "notes_on_the_results": {"notes": ["Part of Y 4d lies far down, among the s bands, which pull its lower mark down to −10.8 eV, and can pull its centre too, which comes out at −4.08 eV, so neither is given as a value.", "Within 1.5 eV of the Fermi level the density of states, per eV and atom and averaged over about 0.1 eV, is highest (0.74) at +1.30 eV. Unaveraged, it is under 0.002, as in a gap or a very light band, from about −2.99 to −0.74 eV."]}, "run_times": {"this_property": ["Our DFT code, r²SCAN+rVV10 single point with density of states, 2 runs (10 atoms, 7×7×7 k-mesh, 13×13×13 k-mesh for the density of states): 44 to 46 s each on 16 vCPUs (AMD EPYC).", "Of these, the runs added for the analysis of the shells (methods run: r²SCAN+rVV10) used 12 vCPU-minutes.", "Of these, the runs added for the analysis of the Fermi level (methods run: r²SCAN+rVV10) used 12 vCPU-minutes.", "A calculation may also rest on runs that weren't added for it."]}}